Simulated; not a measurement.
{"material": "amorphous Si₂N₂O", "defect": "N vacancy", "method": "These results are calculated by density functional theory, in the hybrid HSE06 unless a key names another functional. The film is modelled by 6 periodic cells, with no surface, which were chosen from 32 for a low energy, a wide gap and few dangling bonds. First the learned potential PET-MAD-S 1.6 quenched 1 from the melt at about 60 K/ps, with springs to keep hot anions from pairing; learned NEP potentials quenched 5 from the melt at about 4 K/ps and a chosen density, with springs against gas molecules, and the learned PET-MAD-S 1.6 annealed those. r²SCAN then aged each by keeping whichever of over 100 local disturbances lowered it, and r²SCAN+rVV10 relaxed it to zero stress. Plain r²SCAN then relaxed its atoms once more. Each site is a random N atom of a cell. The film only relaxes about the defect, and isn't melted or annealed with it. The search can move the defect by a bond or more, and to another place at each charge. Our plane-wave PAW DFT code relaxed each charge at fixed volume and spin, first in r²SCAN (500 eV) from distorted starts and from the neighbouring charges' structures, and then in HSE06 (450 eV) from the best of those, at the k-point (¼, ¼, ¼), with Γ too for the band edges. Spin–orbit coupling and zero-point motion are left out. Charged cells have Kumagai and Oba's correction, and vertical levels that of Gake et al., both in our own code, with the film's dielectric constants from perturbation theory in r²SCAN, at Γ in one to three of its cells.", "known_error": "In our tests, mostly on vacancies, H and main-group guests in oxides and nitrides, a site's thermodynamic level in HSE06 moved by 0.05 eV in VASP at the same structures (root mean square), by 0.2 in a cell four times as large, and by 0.2 with 60% more starts, which moved a mean of six sites by 0.1. Most hardly moved, and a few by 1 eV or more. Those starts moved HSE06's vertical levels by 0.4 eV, and formation energies in both HSE06 and r²SCAN by 0.2, apart from two sites in Si₃N₄. Where we compared them, HSE06's gaps of such cells lay from about 1.5 eV under measured ones (SiO₂ and AlN) to about 1 over (Nb₂O₅), so whether a level near an edge is in a real film's gap isn't settled.", "check_against_measurements": "We found no measured level of an identified defect in an amorphous nitride. In HSE06, eleven vertical levels in amorphous oxides were 0.9 eV from measured absorption, photoemission and detrapping energies (root mean square), which misses our bar of 0.6, though an absorption also has the attraction that these leave out. The error in a change was 1.2 eV, against 2.1 for predicting none. HSE06's thermodynamic levels in two silicate glasses failed against redox potentials in melts: under 80% of pairs were in order, and changes were worse than predicting none. A melt compensates each charge and these cells don't, and the errors follow the defect's charge, by about 1 eV for each unit.", "warnings": ["Some of these results are doubtful; see the notes after them."], "definitions": "A level is the Fermi level at which two relaxed charges are equal in energy, whatever barrier lies between them. A vertical level keeps the atoms of its first charge, and has no attraction between electron and hole. Each method's edges are its own highest filled and lowest empty levels of the same cell with nothing added. They can be tail states, and they and the film's own traps can lie on the miscoordinated atoms that a fast quench leaves. U is the level at which a charge gains an electron less that at which it loses one. It is given only at sites where every carrier is on or beside the defect, so its mean needn't be the difference of the mean levels. A carrier counts as spread if under about half of it lies in a sphere of 15 atoms' volume. So small a cell can't hold a shallow, hydrogen-like state. A state with no unpaired electron is spin-restricted. Each method has its own state of each charge, which is the lowest that it found, except that one with a spread carrier has to be 0.7 eV lower to count, and one with a carrier trapped elsewhere 0.5 eV. Charges that weren't tried can be lower, as the film itself can trap further carriers. A bond is any contact within 0.45 Å of the covalent radii's sum that no third atom bridges at over 80°. Formation energies have the Fermi level at the method's own valence edge, and exchange atoms with N₂ molecules. They leave out what the glass itself gained, where undoing the defect shows a gain. That as first relaxed is of the vacancy where it was made, with no search. An atom's spin or share is that in its Voronoi cell.", "charges_tried": ["+2", "+1", "0", "−1"], "charges_left_out_as_too_large_for_the_cell": ["+3"], "site": "8 of 12", "place_angstrom": [0.37, 3.45, 5.36], "bonds_of_the_N_that_was_there_in_r2scan": "Si at 1.72, Si at 1.75, Si at 1.77 Å", "the_host_cells_atoms_by_number_of_bonds_in_r2scan": {"N": {"3": 44}, "O": {"2": 21, "3": 1}, "Si": {"4": 43, "5": 1}}, "structure_before_relaxing_made_from_the_r2scan_host": {"lattice_angstrom": [[11.263, -0.016, 0.034], [-0.017, 10.903, 0.056], [0.034, 0.056, 10.665]], "positions_angstrom": {"N1": [6.02, 0.72, 3.54], "N2": [8.65, 7.94, 7.77], "N3": [4.71, 7.51, 4.01], "N4": [7.74, 3.04, 8.18], "N5": [6.32, 3.41, 5.76], "N6": [2.37, 7.29, 5.45], "N7": [6.5, 10.7, 0.97], "N8": [9.62, 5.68, 1.91], "N9": [10.69, 3.6, 8.2], "N10": [6.73, 6.62, 5.93], "N11": [1.25, 10.53, 1.09], "N12": [2.36, 8.03, 0.31], "N13": [1.79, 3.39, 8.07], "N14": [4.74, 6.95, 9.86], "N15": [2.64, 7.97, 8.29], "N16": [6.69, 5.69, 8.48], "N17": [4.61, 8.49, 6.54], "N18": [7.08, 6.24, 0.83], "N19": [3.99, 10.61, 2.2], "N20": [11.16, 1.14, 9.6], "N21": [6.16, 3.87, 10.51], "N22": [10.05, 3.63, 3.53], "N23": [0.13, 8.1, 6.72], "N24": [7.45, 0.67, 6.04], "N25": [9.88, 1.01, 4.5], "N26": [3.45, 3.3, 0.99], "N27": [0.91, 2.76, 0.24], "N28": [10.05, 10.53, 7.37], "N29": [9.3, 9.41, 5.38], "N30": [0.41, 9.38, 9.29], "N31": [7.08, 8.58, 10.02], "N32": [9.05, 10.04, 9.87], "N33": [3.88, 5.75, 7.33], "N34": [4.93, 4.99, 4.56], "N35": [2.87, 6.47, 2.73], "N36": [0.07, 6.18, 4.13], "N37": [4.34, 9.75, 10.13], "N38": [4.14, 2.52, 3.79], "N39": [4.3, 4.11, 8.98], "N40": [4.5, 10.82, 5.25], "N41": [9.05, 2.83, 6.14], "N42": [6.81, 9.15, 4.66], "N43": [0.33, 7.7, 1.61], "O44": [0.87, 5.58, 6.73], "O45": [2.13, 9.99, 6.81], "O46": [8.67, 4.71, 10.08], "O47": [5.34, 8.25, 1.4], "O48": [2.15, 9.01, 3.32], "O49": [10.62, 1.09, 1.84], "O50": [9.45, 7.24, 10.31], "O51": [1.65, 5.37, 0.57], "O52": [4.24, 11.06, 7.78], "O53": [6.55, 0.19, 8.98], "O54": [9.15, 7.69, 3.39], "O55": [7.66, 3.94, 2.01], "O56": [3.64, 3.22, 6.32], "O57": [5.13, 4.85, 2.14], "O58": [8.9, 5.35, 7.1], "O59": [8.79, 10.11, 2.89], "O60": [8.21, 1.54, 2.19], "O61": [2.38, 0.68, 3.57], "O62": [4.5, 1.57, 9.88], "O63": [5.68, 2.27, 1.63], "O64": [7.86, 5.13, 4.17], "O65": [1.39, 3.97, 2.74], "Si66": [9.17, 3.78, 7.54], "Si67": [4.98, 9.83, 1.1], "Si68": [5.76, 7.96, 5.31], "Si69": [3.78, 10.08, 6.59], "Si70": [7.27, 4.25, 9.29], "Si71": [7.35, 10.28, 10.2], "Si72": [10.47, 6.95, 2.75], "Si73": [2.31, 10.43, 2.49], "Si74": [4.16, 0.69, 3.67], "Si75": [7.44, 2.35, 6.53], "Si76": [3.55, 8.22, 9.74], "Si77": [7.74, 6.49, 7.34], "Si78": [1.84, 6.79, 1.35], "Si79": [8.65, 8.37, 9.45], "Si80": [8.77, 5.95, 0.44], "Si81": [2.97, 7.76, 3.92], "Si82": [6.52, 4.7, 1.21], "Si83": [4.6, 3.12, 10.29], "Si84": [6.26, 10.78, 5.0], "Si85": [4.7, 3.4, 5.12], "Si86": [1.82, 3.86, 1.15], "Si87": [3.39, 7.29, 6.86], "Si88": [8.44, 8.99, 4.02], "Si89": [8.8, 4.58, 2.96], "Si90": [10.44, 10.63, 9.03], "Si91": [3.3, 4.08, 7.65], "Si92": [0.54, 2.77, 9.19], "Si93": [6.69, 1.04, 2.08], "Si94": [9.17, 0.13, 5.87], "Si95": [4.92, 0.19, 9.16], "Si96": [4.42, 5.98, 3.3], "Si97": [4.96, 5.7, 8.7], "Si98": [6.57, 5.06, 5.15], "Si99": [0.39, 1.11, 0.57], "Si100": [9.43, 0.71, 2.86], "Si101": [6.05, 7.44, 0.16], "Si102": [0.29, 4.42, 3.88], "Si103": [0.62, 4.0, 6.96], "Si104": [0.92, 8.96, 0.34], "Si105": [0.73, 6.83, 5.68], "Si106": [1.29, 8.92, 7.8], "Si107": [9.85, 8.82, 6.84], "Si108": [4.48, 3.11, 2.29], "Si109": [10.15, 2.64, 4.91]}}, "gap_in_hse06_ev": 4.63, "gap_in_r2scan_ev": 3.67, "levels": [{"charges": "+2/+1", "above_valence_edge_in_hse06_ev": -0.62, "below_conduction_edge_in_hse06_ev": 5.25, "above_valence_edge_in_r2scan_ev": -0.54, "notes_on_hse06": ["Here it lies below the valence edge, so charge +2 is at best metastable."]}, {"charges": "+1/0", "above_valence_edge_in_hse06_ev": 2.24, "below_conduction_edge_in_hse06_ev": 2.39, "above_valence_edge_in_r2scan_ev": 1.51}, {"charges": "0/−1", "above_valence_edge_in_hse06_ev": 2.48, "below_conduction_edge_in_hse06_ev": 2.14, "above_valence_edge_in_r2scan_ev": 1.89}], "vertical_levels": [{"from_charge": "+2", "to_charge": "+1", "above_valence_edge_in_hse06_ev": 1.16, "below_conduction_edge_in_hse06_ev": 3.47}, {"from_charge": "+1", "to_charge": "0", "above_valence_edge_in_hse06_ev": 4.32, "below_conduction_edge_in_hse06_ev": 0.31}, {"from_charge": "0", "to_charge": "+1", "above_valence_edge_in_hse06_ev": 0.79, "below_conduction_edge_in_hse06_ev": 3.84}, {"from_charge": "0", "to_charge": "−1", "above_valence_edge_in_hse06_ev": 3.74, "below_conduction_edge_in_hse06_ev": 0.89}, {"from_charge": "−1", "to_charge": "0", "above_valence_edge_in_hse06_ev": 1.46, "below_conduction_edge_in_hse06_ev": 3.17}], "u_by_charge_in_hse06_ev": {"+1": 2.86, "0": 0.24}, "neutral_formation_energy_as_first_relaxed_in_hse06_ev": 4.62, "neutral_formation_energy_as_first_relaxed_in_r2scan_ev": 4.71, "states_in_hse06": [{"charge": "+2", "unpaired_electrons": 1, "carriers": "on or beside the defect", "formation_energy_in_hse06_ev": 2.81, "formation_energy_in_r2scan_ev": 3.54, "correction_included_in_hse06_ev": 0.87, "atoms_with_most_spin": [{"atom": "Si109", "spin": 0.33, "from_where_the_vacancy_was_made_angstrom": 1.8, "bonds": "N at 1.64, N at 1.67, N at 1.69 Å"}, {"atom": "Si103", "spin": 0.29, "from_where_the_vacancy_was_made_angstrom": 1.8, "bonds": "O at 1.58, N at 1.68, N at 1.70 Å"}], "other_minima": [{"uncorrected_energy_over_this_in_hse06_ev": -0.47, "unpaired_electrons": 1, "carriers": "some trapped elsewhere in the film"}], "unpaired_electrons_tried_in_either_method": [1], "starts": {"HSE06": 4, "r²SCAN": 24}, "largest_force_ev_per_angstrom": 0.018, "relaxed_positions_of_atoms_that_moved_over_0.15_angstrom": {"N8": [9.79, 5.62, 2.01], "N22": [10.07, 3.79, 3.75], "N36": [0.03, 6.43, 3.93], "N43": [0.31, 7.78, 1.48], "O44": [0.66, 5.31, 6.21], "O54": [9.0, 7.78, 3.17], "O65": [1.22, 4.1, 2.55], "Si72": [10.43, 7.22, 2.65], "Si86": [1.86, 3.92, 1.02], "Si89": [8.71, 4.62, 3.11], "Si102": [-0.05, 4.89, 3.1]}}, {"charge": "+1", "unpaired_electrons": 0, "carriers": "on or beside the defect", "lowest_of_the_charges_tried_at_fermi_levels": "below 2.24 eV", "formation_energy_in_hse06_ev": 2.19, "formation_energy_in_r2scan_ev": 3.01, "correction_included_in_hse06_ev": 0.2, "N_atoms_that_moved_over_1.2_angstrom_and_may_have_moved_the_defect": 1, "shortest_new_or_shortened_unbridged_contacts_between_the_films_cations": ["Si100–Si109 at 2.46 Å"], "other_minima": [{"uncorrected_energy_over_this_in_hse06_ev": 0.06, "unpaired_electrons": 0}], "unpaired_electrons_tried_in_either_method": [0, 2], "starts": {"HSE06": 2, "r²SCAN": 29}, "largest_force_ev_per_angstrom": 0.049, "relaxed_positions_of_atoms_that_moved_over_0.15_angstrom": {"N8": [9.55, 5.83, 1.95], "N22": [9.92, 3.75, 3.57], "N24": [7.21, 0.63, 6.21], "N25": [11.53, 3.34, 5.32], "N28": [9.95, 10.54, 7.59], "N29": [9.3, 9.78, 5.49], "N41": [9.08, 2.31, 6.14], "O49": [10.69, 1.23, 1.87], "O54": [9.31, 7.92, 3.55], "O58": [8.84, 5.14, 6.93], "O59": [8.89, 10.36, 3.04], "O64": [7.74, 5.25, 4.11], "Si66": [9.18, 3.6, 7.46], "Si75": [7.28, 2.33, 6.55], "Si88": [8.52, 9.21, 4.12], "Si89": [8.71, 4.71, 2.95], "Si90": [10.46, 10.58, 9.21], "Si94": [8.91, 0.28, 6.36], "Si100": [9.47, 0.98, 2.87], "Si109": [10.09, 2.49, 4.71]}}, {"charge": "0", "unpaired_electrons": 1, "carriers": "on or beside the defect", "lowest_of_the_charges_tried_at_fermi_levels": "above 2.24 eV and below 2.48 eV", "formation_energy_in_hse06_ev": 4.43, "formation_energy_in_r2scan_ev": 4.51, "N_atoms_that_moved_over_1.2_angstrom_and_may_have_moved_the_defect": 1, "shortest_new_or_shortened_unbridged_contacts_between_the_films_cations": ["Si100–Si109 at 2.47 Å"], "atoms_with_most_spin": [{"atom": "Si94", "spin": 0.42, "from_where_the_vacancy_was_made_angstrom": 4.1, "bonds": "N at 1.73, N at 1.75, N at 1.82 Å"}, {"atom": "Si100", "spin": 0.12, "from_where_the_vacancy_was_made_angstrom": 4.2, "bonds": "O at 1.60, O at 1.62, O at 1.63, Si at 2.47 Å"}, {"atom": "N41", "spin": 0.1, "from_where_the_vacancy_was_made_angstrom": 2.8, "bonds": "Si at 1.70, Si at 1.71, Si at 1.71 Å"}], "other_minima": [{"uncorrected_energy_over_this_in_hse06_ev": 0.19, "unpaired_electrons": 1}], "unpaired_electrons_tried_in_either_method": [1], "starts": {"HSE06": 2, "r²SCAN": 41}, "largest_force_ev_per_angstrom": 0.029, "relaxed_positions_of_atoms_that_moved_over_0.15_angstrom": {"N9": [10.66, 3.48, 8.09], "N25": [11.56, 3.28, 5.29], "N28": [10.06, 10.44, 7.53], "N29": [9.38, 9.53, 5.45], "N41": [8.95, 2.89, 5.98], "O44": [0.87, 5.44, 6.61], "O54": [9.25, 7.89, 3.37], "O59": [8.83, 10.4, 3.11], "O60": [8.19, 1.61, 1.98], "Si88": [8.52, 9.15, 4.09], "Si94": [9.2, 0.19, 6.12], "Si100": [9.42, 1.01, 2.86], "Si103": [0.61, 3.86, 6.85], "Si109": [10.04, 2.47, 4.76]}}, {"charge": "−1", "unpaired_electrons": 0, "carriers": "on or beside the defect", "lowest_of_the_charges_tried_at_fermi_levels": "above 2.48 eV", "formation_energy_in_hse06_ev": 6.91, "formation_energy_in_r2scan_ev": 6.4, "correction_included_in_hse06_ev": 0.31, "N_atoms_that_moved_over_1.2_angstrom_and_may_have_moved_the_defect": 1, "shortest_new_or_shortened_unbridged_contacts_between_the_films_cations": ["Si100–Si109 at 2.45 Å", "Si94–Si109 at 2.47 Å"], "unpaired_electrons_tried_in_either_method": [0], "starts": {"HSE06": 1, "r²SCAN": 31}, "largest_force_ev_per_angstrom": 0.028, "relaxed_positions_of_atoms_that_moved_over_0.15_angstrom": {"N9": [10.65, 3.45, 8.06], "N25": [11.57, 3.24, 5.29], "N28": [10.14, 10.41, 7.53], "N29": [9.47, 9.59, 5.41], "N41": [8.88, 3.07, 5.9], "O44": [0.89, 5.42, 6.61], "O54": [9.27, 7.9, 3.4], "O59": [8.8, 10.39, 3.04], "O60": [8.17, 1.59, 1.86], "Si66": [9.16, 3.8, 7.39], "Si88": [8.56, 9.18, 4.09], "Si90": [10.48, 10.55, 9.15], "Si94": [9.42, 0.3, 6.06], "Si100": [9.37, 1.05, 2.83], "Si103": [0.6, 3.83, 6.83], "Si109": [10.0, 2.35, 4.81]}}], "notes_on_the_results": {"warnings": ["In Si₃N₄, in both HSE06 and r²SCAN, a longer search lowered a few sites of defects in place of N by 2 eV or more, as the network rebonded about them, so these formation energies are the least settled."]}}